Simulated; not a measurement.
{"formula": "RbI", "space_group": "Fm-3m", "property": "relaxed structure and ground state", "method": {"name": "optB88-vdW", "program": "VASP 6.6.1", "in_general": "The crystal is relaxed with density functional theory in VASP, a plane-wave PAW code, using optB88-vdW, a nonlocal van der Waals functional, with spin. DFT starts from a learned potential's guess (PET-MAD or PET-OMat) where that lies near the starting structure, and from the starting structure too where the guess goes far. A few collinear magnetic orders are tried wherever a moment survives, and the relaxation keeps the starting symmetry unless such an order lowers it. All this is at 0 K, for perfectly ordered crystals, without zero-point energy, spin–orbit coupling or a Hubbard U. VASP gives the energies, forces and stresses, and our own optimiser moves the atoms and the cell, with the stress corrected for the finite cutoff.", "caveats": ["Spin–orbit coupling, which is left out, may narrow this gap. In our tests on 207 iodides, pooled over methods from PBE and r²SCAN to hybrids and G₀W₀, it took 0.2 eV off the gap in the median, and up to 0.5."]}, "values": {"volume_Å3_per_atom": 48.86, "density_g_per_cm3": 3.61, "formation_energy_eV_per_atom": -1.591, "band_gap_eV": 3.79, "least_direct_gap_eV": 3.79, "magnetic_order": "none"}, "structure": {"cell": {"a": 7.312}, "sites": [["Rb", "4a", 0, 0, 0], ["I", "4b", 0.5, 0.5, 0.5]], "relaxed_in": "optB88-vdW", "starting_structure": "a measured one from the Crystallography Open Database", "before_relaxation": {"space_group": "Fm-3m", "cell": {"a": 7.329}, "sites": [["Rb", "4a", 0, 0, 0], ["I", "4b", 0.5, 0.5, 0.5]]}}, "measured": ["Measured at an unlisted temperature: a = 7.342 Å (Wyckoff, Crystal Structures, volume 1, 1963; COD 9008710). The relaxed volume is 1.2% smaller.", "The calculation began from the structure of COD 9009738 (the Crystallography Open Database).", "That cell is probably in kX units, and so 0.2% too short, which makes its volume 0.6% too small."], "notes_on_the_results": {"notes": ["Relaxed RbI: space group Fm-3m, 2 atoms in the primitive cell, 48.86 Å³ per atom, 3.61 g/cm³", "Neighbours: Rb has 6 I at 3.66 Å [RbI₆ octahedron]. I has 6 Rb at 3.66 Å.", "Formation energy: −1.591 eV per atom, from bcc Rb (space group Im-3m) and solid I₂ (space group Cmce).", "Magnetism: no moments survive from a start with parallel spins.", "Band gap (optB88-vdW): 3.79 eV, direct, at Γ. Spin–orbit coupling, which is left out, may narrow this gap. In our tests on 207 iodides, pooled over methods from PBE and r²SCAN to hybrids and G₀W₀, it took 0.2 eV off the gap in the median, and up to 0.5."]}, "run_times": {"this_calculation": ["VASP, optB88-vdW single point (2 atoms, 4×4×4 k-mesh, spin-polarised, light settings): 16 s on 16 vCPUs (AMD EPYC).", "The learned potential PET-OMat, finite-difference Hessian to precondition DFT's relaxation, 2 runs (2 atoms): 6 to 9 s each on 4 vCPUs (AMD EPYC).", "VASP, optB88-vdW relaxation, 2 runs (2 atoms): 41 s (4×4×4 k-mesh, 4 steps) and 42 s (6×6×6 k-mesh, 3 steps) on 16 vCPUs.", "VASP, optB88-vdW single point with band energies (2 atoms, 5×5×5 k-mesh, bands at 31 k-points): 18 s on 16 vCPUs (Intel Xeon).", "Together these used 32 vCPU-minutes."]}}